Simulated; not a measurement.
{"formula": "Ag2Bi", "space_group": "Fd-3m", "property": "electric field gradients and quadrupole couplings", "method": {"name": "r²SCAN", "program": "dft", "known_error": "In our tests on 74 crystals, 83 quadrupole couplings of various elements lay typically 10% from the measured ones, and within 25% four times in five, though small ones can be far off."}, "notes": ["The gradients are for atoms at rest. Vzz is the tensor's principal value of largest size.", "Spin–orbit coupling is left out, which can move the gradients at and beside Bi. In our tests it moved some heavy elements' by next to nothing, and Bi's in Bi₂Se₃ by over half."], "structure": {"origin_choice": 2, "cell": {"a": 8.041}, "sites": [["Ag", "16c", 0, 0, 0], ["Bi", "8b", 0.375, 0.375, 0.375]], "relaxed_in": "r²SCAN", "starting_structure": "a calculated one from the Alexandria database"}, "values": {"sites": {"Ag": {"Vzz_1e21_V_per_m2": -10.6, "asymmetry": 0.0, "Vzz_axis": "along ⟨111⟩"}, "Bi": {"Vzz_1e21_V_per_m2": 0.0}}}, "ground_state": {"method": "r²SCAN", "program": "dft", "energy_above_hull_meV_per_atom": 105, "magnetic_order": "none"}, "notes_on_the_results": {"notes": ["Among the atoms of Ag, Vzz lies along 4 different directions.", "By Löwdin's projections, Ag's d orbitals hold 9.86 electrons, and dxy + dx²−y² − (dxz + dyz)/2 − dz² is 0.00, with z along the axis of Vzz. These counts move charge from anions to cations, so they compare only between sites with like neighbours, and to about 0.03 electron. A positive imbalance makes Vzz more positive, but uneven p orbitals, which aren't counted, often outweigh it.", "The remaining notes are on the crystal's structure and ground state.", "Spin–orbit coupling takes the ground state's density of states at the Fermi level from 0.29 to 0.38 per eV per atom."]}, "run_times": {"this_property": ["r²SCAN single point with electric field gradients, 2 runs (6 atoms): 8 s (11×11×11 k-mesh) and 10 s (15×15×15 k-mesh) on 4 vCPUs (AMD EPYC).", "r²SCAN single point (6 atoms, 9×9×9 k-mesh): 14 s on 4 vCPUs (Intel Xeon).", "Together these used 2.1 vCPU-minutes."]}}